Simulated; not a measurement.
{"material": "amorphous Y₂O₃", "defect": "Y vacancy", "method": "These results are calculated by density functional theory, in the hybrid HSE06 unless a key names another functional. The film is modelled by 6 periodic cells, with no surface, which were chosen from 12 for a low energy and a wide gap. First the learned potential PET-MAD-S 1.6 quenched them from the melt at about 600 K/ps, with springs to keep hot anions from pairing. r²SCAN then aged each by keeping whichever of over 100 local disturbances lowered it, and r²SCAN+rVV10 relaxed it to zero stress. Plain r²SCAN then relaxed its atoms once more. Each site is a random Y atom of a cell. The film only relaxes about the defect, and isn't melted or annealed with it. The search can move the defect by a bond or more, and to another place at each charge. Our plane-wave PAW DFT code relaxed each charge at fixed volume and spin, first in r²SCAN (500 eV) from distorted starts and from the neighbouring charges' structures, and then in HSE06 (450 eV) from the best of those, at the k-point (¼, ¼, ¼), with Γ too for the band edges. Spin–orbit coupling and zero-point motion are left out. Charged cells have Kumagai and Oba's correction, and vertical levels that of Gake et al., both in our own code, with the film's dielectric constants from perturbation theory in r²SCAN, at Γ in one to three of its cells.", "known_error": "In our tests, mostly on vacancies, H and main-group guests in oxides and nitrides, a site's thermodynamic level in HSE06 moved by 0.05 eV in VASP at the same structures (root mean square), by 0.2 in a cell four times as large, and by 0.2 with 60% more starts, which moved a mean of six sites by 0.1. Most hardly moved, and a few by 1 eV or more. Those starts moved HSE06's vertical levels by 0.4 eV, and formation energies in both HSE06 and r²SCAN by 0.2, apart from two sites in Si₃N₄. Where we compared them, HSE06's gaps of such cells lay from about 1.5 eV under measured ones (SiO₂ and AlN) to about 1 over (Nb₂O₅), so whether a level near an edge is in a real film's gap isn't settled.", "check_against_measurements": "In HSE06, eleven vertical levels in amorphous oxides were 0.9 eV from measured absorption, photoemission and detrapping energies (root mean square), which misses our bar of 0.6, though an absorption also has the attraction that these leave out. The error in a change was 1.2 eV, against 2.1 for predicting none. HSE06's thermodynamic levels in two silicate glasses failed against redox potentials in melts: under 80% of pairs were in order, and changes were worse than predicting none. A melt compensates each charge and these cells don't, and the errors follow the defect's charge, by about 1 eV for each unit.", "definitions": "A level is the Fermi level at which two relaxed charges are equal in energy, whatever barrier lies between them. A vertical level keeps the atoms of its first charge, and has no attraction between electron and hole. Each method's edges are its own highest filled and lowest empty levels of the same cell with nothing added. They can be tail states, and they and the film's own traps can lie on the miscoordinated atoms that a fast quench leaves. U is the level at which a charge gains an electron less that at which it loses one. It is given only at sites where every carrier is on or beside the defect, so its mean needn't be the difference of the mean levels. A carrier counts as spread if under about half of it lies in a sphere of 15 atoms' volume. So small a cell can't hold a shallow, hydrogen-like state. A state with no unpaired electron is spin-restricted. Each method has its own state of each charge, which is the lowest that it found, except that one with a spread carrier has to be 0.7 eV lower to count, and one with a carrier trapped elsewhere 0.5 eV. Charges that weren't tried can be lower, as the film itself can trap further carriers. A bond is any contact within 0.45 Å of the covalent radii's sum that no third atom bridges at over 80°. Formation energies have the Fermi level at the method's own valence edge, and exchange atoms with hcp Y. They leave out what the glass itself gained, where undoing the defect shows a gain. An atom's spin or share is that in its Voronoi cell.", "charges_tried": ["−1", "−2", "−3"], "site": "5 of 6", "place_angstrom": [11.31, 3.44, 1.38], "bonds_of_the_Y_that_was_there_in_r2scan": "O at 2.21, O at 2.25, O at 2.26, O at 2.30, O at 2.33, O at 2.38 Å", "the_host_cells_atoms_by_number_of_bonds_in_r2scan": {"O": {"3": 5, "4": 52, "5": 5, "6": 1}, "Y": {"5": 7, "6": 26, "7": 9}}, "structure_before_relaxing_made_from_the_r2scan_host": {"lattice_angstrom": [[11.606, -0.071, -0.115], [-0.07, 11.748, 0.019], [-0.113, 0.019, 11.492]], "positions_angstrom": {"O1": [10.02, 11.46, 0.29], "O2": [5.83, 6.68, 4.53], "O3": [5.12, 6.99, 0.14], "O4": [5.86, 2.16, 5.34], "O5": [7.75, 8.79, 0.05], "O6": [5.95, 8.96, 6.65], "O7": [10.16, 11.5, 8.87], "O8": [7.33, 9.49, 8.81], "O9": [3.07, 3.75, 8.38], "O10": [5.1, 6.6, 9.06], "O11": [9.35, 2.87, 2.49], "O12": [8.07, 8.99, 4.51], "O13": [7.64, 5.45, 11.16], "O14": [9.3, 3.18, 8.11], "O15": [1.24, 4.76, 2.59], "O16": [7.51, 0.63, 9.1], "O17": [7.93, 6.79, 2.24], "O18": [1.16, 11.25, 11.47], "O19": [6.03, 9.17, 2.44], "O20": [0.23, 3.73, 6.17], "O21": [3.71, 4.1, 11.32], "O22": [0.75, 6.33, 7.71], "O23": [4.55, 1.02, 8.85], "O24": [3.56, 6.6, 2.32], "O25": [1.36, 7.39, 4.32], "O26": [1.28, 2.33, 0.4], "O27": [5.48, 4.69, 6.63], "O28": [10.47, 6.17, 4.54], "O29": [8.05, 6.95, 6.63], "O30": [3.5, 7.1, 6.79], "O31": [1.9, 6.81, 10.3], "O32": [2.93, 2.12, 5.91], "O33": [4.46, 9.83, 8.83], "O34": [0.55, 2.98, 9.22], "O35": [1.55, 0.53, 8.9], "O36": [5.76, 4.65, 2.21], "O37": [11.71, 2.28, 3.41], "O38": [7.71, 11.38, 6.36], "O39": [3.32, 11.13, 2.91], "O40": [9.93, 2.49, 11.21], "O41": [8.01, 4.54, 4.17], "O42": [1.34, 8.44, 1.75], "O43": [7.36, 2.76, 0.34], "O44": [10.38, 8.77, 10.64], "O45": [3.64, 4.59, 4.29], "O46": [10.52, 8.72, 7.36], "O47": [6.99, 11.58, 0.38], "O48": [9.33, 1.84, 5.33], "O49": [1.23, 9.65, 5.9], "O50": [4.47, 11.13, 6.07], "O51": [4.02, 9.57, 11.51], "O52": [10.23, 5.37, 1.35], "O53": [5.89, 11.7, 3.49], "O54": [3.1, 2.28, 2.96], "O55": [11.45, 0.51, 6.31], "O56": [3.75, 8.88, 4.64], "O57": [10.14, 8.36, 1.98], "O58": [1.7, 9.36, 8.74], "O59": [6.21, 3.4, 9.33], "O60": [-1.37, 5.92, 9.82], "O61": [0.49, 11.15, 2.89], "O62": [3.98, 0.79, 0.1], "O63": [8.89, 11.62, 3.09], "Y64": [11.05, 4.48, 8.16], "Y65": [1.29, 2.04, 7.31], "Y66": [5.9, 6.76, 6.98], "Y67": [10.87, 0.44, 4.15], "Y68": [3.0, 7.7, 0.5], "Y69": [3.5, 4.34, 1.99], "Y70": [5.75, 9.66, 4.62], "Y71": [9.14, 1.1, 7.5], "Y72": [5.92, 11.11, 7.82], "Y73": [2.93, 10.94, 10.0], "Y74": [8.73, 1.19, 1.16], "Y75": [2.66, 2.59, 10.25], "Y76": [5.09, 10.95, 1.5], "Y77": [8.31, 9.07, 6.86], "Y78": [1.81, 3.44, 4.46], "Y79": [5.71, 8.55, 10.22], "Y80": [5.97, 1.46, 10.52], "Y81": [1.9, 9.57, 3.72], "Y82": [8.55, 10.51, 10.28], "Y83": [10.03, 3.69, 4.56], "Y84": [9.22, 7.06, 0.11], "Y85": [4.16, 0.9, 4.5], "Y86": [3.44, 6.72, 4.57], "Y87": [11.41, 0.99, 10.36], "Y88": [11.44, 9.84, 0.88], "Y89": [5.53, 5.09, 10.64], "Y90": [0.03, 6.72, 2.7], "Y91": [8.31, 6.74, 4.47], "Y92": [8.25, 9.46, 2.32], "Y93": [2.88, 5.96, 8.52], "Y94": [5.84, 4.29, 4.56], "Y95": [0.21, 10.6, 7.73], "Y96": [4.86, 2.85, 7.46], "Y97": [8.44, 3.7, 10.05], "Y98": [0.1, 7.53, 6.05], "Y99": [5.78, 7.0, 2.2], "Y100": [7.98, 4.49, 1.81], "Y101": [2.11, 0.73, 1.7], "Y102": [7.55, 0.89, 4.58], "Y103": [3.33, 9.3, 6.91], "Y104": [0.04, 7.68, 9.42]}}, "gap_in_hse06_ev": 5.01, "gap_in_r2scan_ev": 3.98, "levels": [{"charges": "−1/−2", "above_valence_edge_in_hse06_ev": 1.89, "below_conduction_edge_in_hse06_ev": 3.12, "above_valence_edge_in_r2scan_ev": 0.89}, {"charges": "−2/−3", "above_valence_edge_in_hse06_ev": 1.6, "below_conduction_edge_in_hse06_ev": 3.41, "above_valence_edge_in_r2scan_ev": 0.87}, {"charges": "−1/−3", "above_valence_edge_in_hse06_ev": 1.75, "below_conduction_edge_in_hse06_ev": 3.26, "above_valence_edge_in_r2scan_ev": 0.88}], "vertical_levels": [{"from_charge": "−1", "to_charge": "−2", "above_valence_edge_in_hse06_ev": 5.58, "below_conduction_edge_in_hse06_ev": -0.57, "notes_on_hse06": ["Here it lies within the conduction band."]}, {"from_charge": "−2", "to_charge": "−3", "above_valence_edge_in_hse06_ev": 3.31, "below_conduction_edge_in_hse06_ev": 1.7}, {"from_charge": "−3", "to_charge": "−2", "above_valence_edge_in_hse06_ev": 0.3, "below_conduction_edge_in_hse06_ev": 4.71}], "u_by_charge_in_hse06_ev": {"−2": -0.29}, "states_in_hse06": [{"charge": "−1", "unpaired_electrons": 0, "carriers": "on or beside the defect", "lowest_of_the_charges_tried_at_fermi_levels": "below 1.75 eV", "formation_energy_in_r2scan_ev": 12.19, "correction_included_in_hse06_ev": 0.36, "Y_atoms_that_moved_over_1.2_angstrom_and_may_have_moved_the_defect": 1, "new_bonds_between_anions": ["O14–O34 at 1.48 Å"], "other_minima": [{"uncorrected_energy_over_this_in_hse06_ev": 0.11, "unpaired_electrons": 0}, {"uncorrected_energy_over_this_in_hse06_ev": 0.36, "unpaired_electrons": 0}, {"uncorrected_energy_over_this_in_hse06_ev": 0.76, "unpaired_electrons": 2}], "unpaired_electrons_tried_in_either_method": [0, 2], "starts": {"HSE06": 5, "r²SCAN": 40}, "largest_force_ev_per_angstrom": 0.024, "relaxed_positions_of_atoms_that_moved_over_0.15_angstrom": {"O1": [9.97, 11.24, 0.39], "O2": [6.08, 6.59, 4.6], "O3": [5.27, 7.02, 0.14], "O4": [5.74, 2.22, 5.43], "O6": [5.86, 8.85, 6.6], "O8": [7.41, 9.45, 8.68], "O9": [2.6, 3.69, 8.39], "O10": [5.21, 6.69, 8.94], "O11": [8.24, 2.56, 2.87], "O12": [7.97, 8.93, 4.4], "O14": [9.3, 3.43, 8.12], "O15": [1.43, 5.05, 3.11], "O16": [7.61, 0.59, 8.96], "O17": [7.74, 6.68, 2.1], "O18": [1.16, 11.18, 11.62], "O20": [-0.04, 3.87, 5.91], "O21": [3.71, 4.4, 11.47], "O22": [-0.23, 6.61, 7.85], "O23": [4.71, 0.89, 8.59], "O25": [1.18, 7.8, 4.04], "O26": [1.54, 2.22, 0.24], "O27": [5.1, 4.84, 6.82], "O28": [10.57, 6.5, 4.88], "O29": [8.34, 6.92, 6.7], "O30": [2.63, 7.14, 6.63], "O31": [2.23, 6.72, 9.93], "O32": [2.71, 2.11, 6.02], "O34": [-1.05, 2.89, 8.71], "O35": [1.51, 0.96, 9.06], "O36": [5.73, 4.61, 2.44], "O37": [11.72, 1.9, 3.41], "O39": [3.2, 11.35, 2.85], "O40": [10.13, 2.29, 11.52], "O41": [8.32, 4.64, 5.02], "O42": [0.95, 7.76, 0.86], "O43": [7.59, 2.82, 0.04], "O44": [10.28, 8.72, 10.52], "O45": [3.68, 4.55, 4.43], "O46": [10.52, 9.39, 6.61], "O49": [1.53, 9.95, 5.95], "O50": [4.44, 11.05, 5.95], "O52": [9.82, 5.05, 2.46], "O55": [11.43, 0.68, 6.44], "O56": [3.85, 8.65, 4.47], "O57": [9.98, 8.27, 2.0], "O58": [1.85, 9.64, 8.69], "O59": [5.25, 3.33, 9.45], "O60": [-1.21, 5.81, 10.81], "O61": [0.37, 10.89, 2.97], "O62": [4.28, 0.85, -0.14], "Y64": [9.97, 5.29, 6.69], "Y65": [0.99, 2.42, 7.42], "Y66": [6.2, 6.76, 6.89], "Y67": [10.81, 0.18, 4.35], "Y68": [3.07, 7.54, 0.3], "Y75": [3.02, 2.64, 10.41], "Y76": [5.01, 11.08, 1.45], "Y77": [8.4, 9.18, 6.64], "Y80": [6.15, 1.47, 10.34], "Y81": [2.06, 9.78, 3.89], "Y82": [8.69, 10.42, 10.18], "Y83": [9.97, 3.45, 4.02], "Y84": [9.03, 7.15, 0.23], "Y86": [3.01, 6.63, 4.41], "Y87": [11.49, 0.89, 10.56], "Y88": [11.44, 9.64, 0.86], "Y90": [-0.05, 6.57, 2.68], "Y91": [8.48, 6.73, 4.19], "Y92": [8.2, 9.65, 2.24], "Y93": [3.18, 5.82, 8.26], "Y94": [5.86, 4.37, 4.73], "Y95": [0.3, 10.8, 7.78], "Y96": [4.5, 2.75, 7.4], "Y97": [9.32, 3.88, 10.41], "Y98": [0.32, 7.89, 6.14], "Y99": [5.68, 7.1, 2.32], "Y100": [7.77, 4.39, 1.7], "Y101": [1.66, 0.91, 1.96], "Y102": [7.52, 1.06, 4.44], "Y104": [0.09, 7.23, 9.93]}}, {"charge": "−2", "unpaired_electrons": 1, "carriers": "on or beside the defect", "formation_energy_in_r2scan_ev": 13.08, "correction_included_in_hse06_ev": 0.87, "Y_atoms_that_moved_over_1.2_angstrom_and_may_have_moved_the_defect": 1, "atoms_with_most_spin": [{"atom": "O14", "spin": 0.64, "from_where_the_vacancy_was_made_angstrom": 5.2, "bonds": "Y at 2.28, Y at 2.36, Y at 2.37 Å"}, {"atom": "O34", "spin": 0.36, "from_where_the_vacancy_was_made_angstrom": 4.1, "bonds": "Y at 2.28, Y at 2.31, Y at 2.41, Y at 2.44 Å"}], "other_minima": [{"uncorrected_energy_over_this_in_hse06_ev": 0.23, "unpaired_electrons": 1}, {"uncorrected_energy_over_this_in_hse06_ev": 0.43, "unpaired_electrons": 1}], "unpaired_electrons_tried_in_either_method": [1], "starts": {"HSE06": 6, "r²SCAN": 23}, "largest_force_ev_per_angstrom": 0.021, "relaxed_positions_of_atoms_that_moved_over_0.15_angstrom": {"O1": [9.71, 10.98, 0.59], "O2": [6.1, 6.56, 4.57], "O3": [5.3, 7.04, 0.13], "O4": [5.72, 2.23, 5.43], "O6": [5.73, 8.79, 6.57], "O7": [10.31, 11.52, 8.99], "O8": [7.41, 9.47, 8.62], "O9": [2.64, 3.73, 8.4], "O10": [5.24, 6.7, 8.93], "O11": [8.24, 2.55, 2.89], "O12": [7.99, 8.86, 4.34], "O13": [7.76, 5.35, 11.06], "O14": [9.0, 3.63, 8.15], "O15": [1.44, 5.06, 3.1], "O16": [7.67, 0.6, 8.87], "O17": [7.72, 6.63, 2.05], "O18": [1.08, 11.25, 11.62], "O19": [6.06, 9.32, 2.35], "O20": [-0.08, 3.88, 5.94], "O21": [3.74, 4.45, 11.47], "O22": [-0.26, 6.66, 7.84], "O23": [4.8, 0.92, 8.52], "O25": [1.18, 7.82, 4.01], "O26": [1.6, 2.29, 0.25], "O27": [5.08, 4.86, 6.82], "O28": [10.57, 6.51, 4.86], "O29": [8.34, 6.94, 6.67], "O30": [2.62, 7.15, 6.59], "O31": [2.26, 6.72, 9.9], "O32": [2.73, 2.15, 6.01], "O34": [-0.76, 2.72, 8.94], "O35": [1.66, 0.96, 9.06], "O36": [5.74, 4.55, 2.44], "O37": [11.68, 1.89, 3.46], "O38": [7.41, 11.13, 5.98], "O39": [3.15, 11.39, 2.81], "O40": [10.13, 2.19, 11.59], "O41": [8.31, 4.62, 5.04], "O42": [0.97, 7.77, 0.84], "O43": [7.62, 2.78, 0.03], "O44": [10.3, 8.7, 10.48], "O46": [10.5, 9.49, 6.49], "O48": [9.31, 1.68, 5.42], "O49": [1.53, 9.94, 5.94], "O50": [4.35, 11.04, 5.9], "O52": [9.81, 5.02, 2.51], "O53": [5.75, 11.83, 3.45], "O54": [2.94, 2.33, 3.01], "O55": [11.47, 0.73, 6.49], "O56": [3.9, 8.65, 4.3], "O57": [9.99, 8.2, 1.97], "O58": [1.84, 9.64, 8.7], "O59": [5.25, 3.34, 9.47], "O60": [-1.17, 5.79, 10.84], "O61": [0.34, 10.88, 2.99], "O62": [4.3, 0.85, -0.2], "Y64": [9.92, 5.28, 6.73], "Y65": [1.02, 2.47, 7.48], "Y66": [6.22, 6.75, 6.87], "Y67": [10.78, 0.14, 4.41], "Y68": [3.08, 7.5, 0.28], "Y71": [9.39, 1.36, 7.63], "Y72": [5.99, 11.1, 7.68], "Y75": [3.09, 2.68, 10.4], "Y76": [5.0, 11.1, 1.43], "Y77": [8.4, 9.18, 6.55], "Y78": [1.66, 3.4, 4.48], "Y80": [6.19, 1.46, 10.29], "Y81": [2.09, 9.81, 3.89], "Y82": [8.73, 10.38, 10.13], "Y83": [9.94, 3.42, 4.06], "Y84": [9.03, 7.12, 0.2], "Y86": [3.02, 6.65, 4.37], "Y87": [11.58, 1.05, 10.46], "Y88": [11.44, 9.63, 0.85], "Y89": [5.63, 5.16, 10.56], "Y90": [-0.06, 6.56, 2.69], "Y91": [8.5, 6.7, 4.14], "Y92": [8.27, 9.67, 2.16], "Y93": [3.22, 5.84, 8.22], "Y94": [5.85, 4.36, 4.7], "Y95": [0.3, 10.81, 7.77], "Y96": [4.51, 2.76, 7.37], "Y97": [9.4, 3.83, 10.39], "Y98": [0.31, 7.91, 6.11], "Y99": [5.68, 7.16, 2.33], "Y100": [7.77, 4.35, 1.68], "Y101": [1.58, 0.94, 1.97], "Y102": [7.48, 1.05, 4.46], "Y104": [0.11, 7.21, 9.93]}}, {"charge": "−3", "unpaired_electrons": 0, "lowest_of_the_charges_tried_at_fermi_levels": "above 1.75 eV", "formation_energy_in_r2scan_ev": 13.95, "correction_included_in_hse06_ev": 1.6, "Y_atoms_that_moved_over_1.2_angstrom_and_may_have_moved_the_defect": 1, "unpaired_electrons_tried_in_either_method": [0], "starts": {"HSE06": 3, "r²SCAN": 14}, "largest_force_ev_per_angstrom": 0.01, "relaxed_positions_of_atoms_that_moved_over_0.15_angstrom": {"O1": [9.73, 10.94, 0.61], "O2": [6.11, 6.55, 4.56], "O3": [5.31, 7.01, 0.13], "O5": [7.74, 8.8, -0.12], "O6": [5.6, 8.81, 6.55], "O7": [10.33, 11.51, 9.02], "O8": [7.44, 9.44, 8.58], "O9": [2.67, 3.72, 8.38], "O10": [5.24, 6.71, 8.92], "O11": [8.27, 2.53, 2.87], "O12": [7.98, 8.84, 4.31], "O13": [7.76, 5.34, 11.05], "O14": [8.85, 3.74, 8.12], "O15": [1.43, 5.06, 3.16], "O16": [7.74, 0.55, 8.85], "O17": [7.68, 6.62, 2.04], "O18": [1.1, 11.21, 11.65], "O19": [6.12, 9.35, 2.29], "O20": [-0.1, 3.85, 5.96], "O21": [3.76, 4.43, 11.46], "O22": [-0.31, 6.68, 7.8], "O23": [4.97, 0.95, 8.34], "O24": [3.56, 6.46, 2.16], "O25": [1.22, 7.87, 4.0], "O26": [1.65, 2.26, 0.27], "O27": [5.09, 4.88, 6.8], "O28": [10.57, 6.52, 4.79], "O29": [8.32, 6.96, 6.62], "O30": [2.66, 7.15, 6.57], "O31": [2.26, 6.68, 9.86], "O32": [2.77, 2.14, 5.99], "O34": [-0.56, 2.63, 9.01], "O35": [1.76, 0.89, 9.07], "O36": [5.75, 4.46, 2.44], "O37": [11.67, 1.87, 3.47], "O38": [7.27, 11.06, 5.9], "O39": [3.18, 11.4, 2.72], "O40": [10.11, 2.18, 11.55], "O41": [8.3, 4.61, 5.0], "O42": [0.97, 7.73, 0.81], "O43": [7.59, 2.76, 0.0], "O44": [10.32, 8.71, 10.48], "O46": [10.48, 9.54, 6.42], "O48": [9.3, 1.66, 5.45], "O49": [1.5, 9.84, 6.04], "O50": [4.02, 10.85, 5.58], "O52": [9.81, 5.01, 2.49], "O53": [5.76, 11.83, 3.4], "O54": [2.91, 2.31, 3.02], "O55": [11.52, 0.71, 6.49], "O56": [4.01, 8.51, 3.93], "O57": [10.0, 8.18, 1.97], "O58": [1.76, 9.56, 8.79], "O59": [5.22, 3.32, 9.46], "O60": [-1.18, 5.81, 10.75], "O61": [0.42, 10.84, 3.06], "O62": [4.34, 0.81, -0.3], "Y64": [9.81, 5.23, 6.79], "Y65": [1.05, 2.43, 7.53], "Y66": [6.19, 6.78, 6.85], "Y67": [10.8, 0.12, 4.44], "Y68": [3.07, 7.42, 0.27], "Y71": [9.44, 1.54, 7.69], "Y72": [6.08, 11.05, 7.71], "Y75": [3.11, 2.65, 10.38], "Y76": [5.03, 11.09, 1.39], "Y77": [8.4, 9.17, 6.48], "Y78": [1.65, 3.38, 4.5], "Y80": [6.22, 1.45, 10.22], "Y81": [2.25, 9.85, 4.0], "Y82": [8.75, 10.38, 10.13], "Y83": [9.95, 3.41, 4.06], "Y84": [9.05, 7.09, 0.18], "Y86": [3.01, 6.61, 4.31], "Y87": [11.6, 1.08, 10.45], "Y88": [11.47, 9.6, 0.88], "Y89": [5.65, 5.14, 10.54], "Y90": [-0.06, 6.57, 2.73], "Y91": [8.49, 6.67, 4.1], "Y92": [8.3, 9.66, 2.14], "Y93": [3.24, 5.81, 8.19], "Y95": [0.27, 10.78, 7.79], "Y96": [4.55, 2.77, 7.32], "Y97": [9.4, 3.84, 10.25], "Y98": [0.28, 7.89, 6.06], "Y99": [5.64, 7.2, 2.34], "Y100": [7.78, 4.33, 1.65], "Y101": [1.57, 0.9, 1.99], "Y102": [7.49, 1.04, 4.44], "Y103": [3.36, 9.26, 7.11], "Y104": [0.12, 7.24, 9.88]}}]}